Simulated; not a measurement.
{"step": "BBB* → B2* + B*", "face": "RhAl(110)", "about": "Part of a survey of atoms and small clusters of C, B, Si and P, some with N or O, which a precursor or co-reactant might leave in the thermal atomic layer deposition of RhAl on itself. The slab was cut from the crystal at rev-vdW-DF2's lattice (a = 2.990 Å), and is 6.4 Å thick, with its lowest 50% of atoms held and Al and Rh outermost. In rev-vdW-DF2 it had the lowest surface energy of 8 endings of 5 low-index faces that aren't polar, each in its smallest cell, at chemical potentials midway between those of the film's equilibria with its two neighbouring solids. In rev-vdW-DF2's tests of this slab with Cl, CO and an adatom, a finer k-mesh than the energies' moved an energy of adsorption by up to 0.04 eV (2.3%), a wider cell (where the site was the same) by 0.009 eV (0.5%), and more held layers by 0.06 eV (3.7%), where the percentages are of those energies' mean size.", "method": "Plane-wave PAW DFT in our DFT code. rev-vdW-DF2 made the structures and vibrations, from starts that learned potentials proposed, and r²SCAN+rVV10, optB88-vdW and RPBE are single points on those structures. optB88-vdW is close kin to rev-vdW-DF2, so their agreement shows little, and RPBE has no dispersion, so it binds large fragments too weakly. A star marks what is adsorbed. Each fragment is alone in its cell on a clean face, where a film that grows is crowded and rough. Energies are electronic, with no zero-point energy unless they say so. The slab is Al32Rh32, with its lowest 32 atoms held, in a cell of 1.01 nm² by 20 Å, with a dipole correction. Its k-mesh is 2×2 shifted for structures and 3×3 for energies, which are extrapolated from a Gaussian smearing of 0.2 eV. Each energy had a search for lower electronic states. rev-vdW-DF2's also tested for a magnet, and the other methods have spin only where it found one. Wavenumbers are with the slab held still, so by the reduced mass the stretch of a bond to one of its atoms is too low, by up to about half where that atom is much the lighter. Reactants and products are each at their lowest found, and apart, from runs that aren't among those timed here. Atoms count as bonded within 1.22 times the sum of their covalent radii plus 0.1 Å, and hollows of different stacking aren't told apart.", "search": "The learned potential PET-MAD began 18 scans and 40 guesses with the bonds half made, and refined the lowest, which it also tried at 24 other places. Another learned potential climbed from 32 copies of the lowest tops. DFT tried 1 of the lowest paths, and a lower one may exist. Moves between sites and conformers are taken to be faster than the step. One calculator jumped between all these structures, which is the likely cause of any warning on its trajectory's energy.", "known_errors": ["Against 15 barriers of small molecules on Ru, Rh, Ir and NiAl, derived from measurements (three are those of functionals that match molecular beams, one of them RPBE), the mean absolute error was 0.41 eV (46% of the mean size) in rev-vdW-DF2, 0.50 (55%) in r²SCAN+rVV10, 0.35 (39%) in optB88-vdW and 0.16 (18%) in RPBE. On average rev-vdW-DF2 put the 7 from the gas 0.56 eV (77%) too low, the 5 splittings on the surface 0.29 eV (31%) too low and the 3 recombinations 0.28 eV (22%) too high. In rev-vdW-DF2, 29 differences between them of over 0.2 eV (0.87 on average) were 58% off, and 86% had the right sign. So rev-vdW-DF2 missed our pass mark (0.2 eV and 25%, with differences under 50% off and 85% right in sign). RPBE met it. Trends between faces are barely tested. No measured case had a halogen, a precursor or a large ligand, or was on Mo or a silicide.", "No measured case had B, Si, P, a bare cluster or a C–C scission, and the error in an energy of formation grows with each atom.", "A random 162 steps were searched again on PET-MAD alone, about three times as hard and from another seed. In rev-vdW-DF2 its top was over 0.1 eV lower (about 14% of a typical barrier) in 24, and that much higher in 11. Only 10 of the lower ones were converged saddles that lead to the products, and those were at most 0.5 eV lower.", "As a test of the program alone, VASP made r²SCAN+rVV10 single points on the same structures for 1099 steps of smaller fragments without spin. Its barriers differed from our DFT code's by a mean 0.004 eV (0.6% of their mean size), and by at most 0.03."], "outcome": "The top is a saddle that was converged on DFT's forces, with a negative curvature along its mode. DFT relaxations from its two sides gave the structures before and after it. Those could stop at 0.05 eV/Å, so either may be a shelf and no true minimum.", "top_above_the_reactants_eV": {"rev-vdW-DF2": 1.2, "r²SCAN+rVV10": 1.19, "optB88-vdW": 1.26, "RPBE": 1.27, "range": "0.08 eV, 7% of their mean size (0.07 eV without RPBE)"}, "reaction_energy_eV": {"rev-vdW-DF2": 0.53, "r²SCAN+rVV10": 0.49, "optB88-vdW": 0.54, "RPBE": 0.58, "range": "0.09 eV, 17% of their mean size (0.05 eV without RPBE)", "signs": "agree"}, "rates": {"about": "By transition-state theory, at kT/h over the highest in free energy of the top and the two sides, with no tunnelling, diffusion or count of equivalent paths. Where two fragments meet, a constant is per site, and is to be multiplied by both coverages. The adsorbate's atoms vibrate harmonically on a rigid slab, with imaginary modes and those under 50 cm⁻¹ raised to that, which understates the entropy of what is loosely bound.", "°C": [200, 300, 400], "forward": {"rev-vdW-DF2_zero_point_change_to_the_top_eV": -0.04, "rev-vdW-DF2_prefactor_over_the_top_at_300_°C_per_s": "5.8e+12", "log10_rate_constant_per_s": {"rev-vdW-DF2": [0.4, 2.6, 4.1], "r²SCAN+rVV10": [0.5, 2.6, 4.2], "optB88-vdW": [-0.3, 2.0, 3.6], "RPBE": [-0.4, 1.9, 3.6], "range": [0.9, 0.7, 0.6], "range_without_RPBE": [0.8, 0.6, 0.6]}}, "backward": {"rev-vdW-DF2_zero_point_change_to_the_top_eV": -0.03, "rev-vdW-DF2_prefactor_over_the_top_at_300_°C_per_s": "6.2e+12", "log10_rate_constant_per_s": {"rev-vdW-DF2": [6.0, 7.2, 8.1], "r²SCAN+rVV10": [5.5, 6.8, 7.7], "optB88-vdW": [5.3, 6.7, 7.6], "RPBE": [5.7, 7.0, 7.9], "range": [0.7, 0.5, 0.5], "range_without_RPBE": [0.7, 0.5, 0.5]}}}, "in_rev-vdW-DF2": {"apart": {"BBB*": "B to 2 Al and 1 Rh (×2); B to 1 Al and 2 Rh", "B*": "B to 2 Al and 2 Rh", "B2*": "B to 2 Al and 1 Rh (×2)"}, "along_the_path": {"before": {"eV_against_the_top_on_the_structures_mesh": -0.5, "parting_B2–B3_Å": 1.71, "bonded": "B to 1 Al and 2 Rh (×2); B to 2 Al and 2 Rh"}, "top": {"eV_against_the_top_on_the_structures_mesh": 0.0, "parting_B2–B3_Å": 2.48, "bonded": "B to 1 Al and 2 Rh (×2); B to 2 Al and 2 Rh"}, "after": {"eV_against_the_top_on_the_structures_mesh": -0.12, "parting_B2–B3_Å": 3.04, "bonded": "B to 1 Al and 2 Rh; B to 2 Al and 2 Rh (×2)"}}, "at_the_top": {"bonds_to_the_slab_Å": {"B1–Rh(s)": [2.05, 2.08], "B1–Al(s)": [2.11], "B2–Al(s)": [2.12, 2.15], "B2–Rh(s)": [2.28, 2.43], "B3–Rh(s)": [1.95, 1.96], "B3–Al(s)": [2.3]}, "own_bonds_Å": {"B1–B2": 1.67}, "bader_charge_e": -1.02, "bader_charges_e": {"B1": -0.2, "B2": -0.81, "B3": -0.01}, "work_function_eV": {"clean": 5.05, "with_it": 5.08}, "d_band_centre_of_the_bonded_atoms_when_clean_eV": -1.61, "largest_move_of_a_slab_atom_Å": 0.47, "wavenumbers_cm-1": "95i 297 357 476 512 516 548 571 828", "structure_Å": "B1 0.00 0.00 1.17; B2 -0.27 1.65 1.04; B3 -0.93 4.03 1.19; Al(s) -1.62 0.47 -0.11; Rh(s) 1.44 0.68 -0.12; Rh(s) -0.24 -1.68 -0.04; Al(s) 0.83 3.16 -0.02; Rh(s) -1.98 2.97 -0.06; Rh(s) -0.36 5.42 -0.07"}}, "run_times": ["a search for a fragment's poses with the learned potential PET-MAD (67 atoms): 218 s on 16 vCPUs (AMD EPYC).", "a search for a step's saddles with the learned potential PET-MAD (67 atoms): 846 s on 16 vCPUs (Intel Xeon).", "rev-vdW-DF2 search for a saddle and its ends in our DFT code, with the learned potential PET-MAD choosing the steps (67 atoms): 147 s on 16 vCPUs (AMD EPYC).", "rev-vdW-DF2 relaxation of a slab in our DFT code (64 atoms): 21 s on 16 vCPUs (AMD EPYC).", "rev-vdW-DF2 single point on a slab in our DFT code, with a search for lower electronic states, 3 runs (64 to 67 atoms): 17 to 365 s each on 16 vCPUs (AMD EPYC, Intel Xeon).", "r²SCAN+rVV10 single point on a slab in our DFT code, with a search for lower electronic states, 2 runs (64 to 67 atoms): 75 to 176 s each on 16 vCPUs (AMD EPYC, Intel Xeon).", "optB88-vdW single point on a slab in our DFT code, with a search for lower electronic states, 2 runs (64 to 67 atoms): 27 to 37 s each on 16 vCPUs (AMD EPYC, Intel Xeon).", "RPBE single point on a slab in our DFT code, with a search for lower electronic states, 2 runs (64 to 67 atoms): 22 to 27 s each on 16 vCPUs (AMD EPYC).", "searches for saddles and their ends with a learned potential, and not DFT (67 atoms): 12 s on one shared H100.", "rev-vdW-DF2 force constants of an adsorbate by finite differences in our DFT code (67 atoms): 134 s on 16 vCPUs (AMD EPYC)."]}